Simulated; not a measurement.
{"formula": "CsMoF5", "space_group": "C2/c", "property": "effective masses", "method": {"name": "r²SCAN+U without spin–orbit coupling or phonons, as the bare bands' conductivity masses, averaged over each edge's carriers at 300 K", "program": "The DFT code and BoltzTraP2 26.3.1"}, "notes": ["A carrier's mass is the harmonic mean over directions.", "The distance to the next band is the least at one k-point, among the states within 0.1 eV of the edge.", "The moments are held in their order, which a real crystal may have lost at 300 K. Another order, even of nearly the same energy, can halve or double a heavy mass.", "Values are capped at 50 mₑ. A heavier mass is only rough, and the interpolation's noise can make it far too light.", "These masses can depend strongly on the U, and with the same U two codes differed by a quarter in one of our tests. Real carriers in such a crystal may hop as small polarons, which are left out.", "Coordinates of k are in the reciprocal axes of the conventional cell.", "The remaining notes are on the crystal's structure and ground state.", "The gap in r²SCAN+U may be too narrow, but a U on Mo or W can also open a gap in a crystal that is really a metal.", "r²SCAN+U can choose the wrong magnetic order, or give one to a crystal that really has none."], "caution": "Some of these results are doubtful; see the notes after them.", "structure": {"cell": {"a": 8.243, "b": 8.178, "c": 8.016, "beta": 92.55}, "sites": [["Cs", "4e", 0, 0.4619, 0.25], ["Mo", "4a", 0, 0, 0], ["F", "4e", 0, 0.0639, 0.25], ["F", "8f", -0.0545, 0.2232, 0.9457], ["F", "8f", 0.2276, -0.0524, 0.4965]], "relaxed_in": "r²SCAN+U (U = 2.7 eV on Mo)", "starting_structure": "a calculated one from the Alexandria database"}, "values": {"electron_mass_mₑ": 21, "electron_masses_by_direction_mₑ": {"along a": 13, "along b": 14, "normal to the ab plane": "over 50"}, "electron_density_of_states_mass_mₑ": 14, "effective_density_of_conduction_states_at_300_K_per_cm3": 1.3e+21, "conduction_bottom_at": "Γ", "distance_to_the_next_conduction_band_of_its_spin_eV": 1.06, "hole_mass_mₑ": "over 50", "hole_masses_by_direction_mₑ": {"at 2° from c": 35, "along b": "over 50", "at 2° from the normal to the bc plane": "over 50"}, "hole_density_of_states_mass_mₑ": 30, "effective_density_of_valence_states_at_300_K_per_cm3": 4.2e+21, "valence_top_at": "zone-boundary point k = (1, 0, −0.5)", "distance_to_the_next_valence_band_of_its_spin_eV": 0.0}, "ground_state": {"method": "r²SCAN+U", "program": "dft", "energy_above_hull_meV_per_atom": 0, "magnetic_order": "antiferromagnetic"}, "notes_on_the_results": {"notes": ["The conduction band comes within 0.02 eV of its bottom at the zone-boundary point k = (0, 0, 0.5) too.", "Electrons, whose edge lies at Γ: 13.4 mₑ along a, 14.1 along b and over 100000 normal to the ab plane, with a harmonic mean of 20.6. Their band comes within 0.02 eV of that edge at the zone-boundary point k = (0, 0, 0.5), where the gap counts as direct. Their density-of-states mass, with all bands and valleys, is 13.9 mₑ. At the edge's own wavevector, the next band of its spin lies 1.08 eV higher. Among the states within 0.1 eV of the edge, that vertical distance falls to about 1.06 eV.", "The valence band comes within 0.02 eV of its top at the zone-boundary point k = (0, 0, 0.5) too.", "Holes, whose edge lies at the zone-boundary point k = (1, 0, −0.5): 34.7 mₑ at 2° from c, 130 along b and 180 at 2° from the normal to the bc plane, with a harmonic mean of 71. Their band comes within 0.02 eV of that edge at the zone-boundary point k = (0, 0, 0.5), where the gap counts as direct. Their density-of-states mass, with all bands and valleys, is 30.5 mₑ. At the edge's own wavevector, the next band of its spin lies 0.02 eV lower. Among the states within 0.1 eV of the edge, that vertical distance falls to zero.", "The remaining notes are on the crystal's structure and ground state.", "The crystal's relaxation moved far from the starting structure."], "on_the_method": {"known_error": "We have no test on magnets or on bands as narrow as its electrons' and holes', whose masses depend strongly on the functional and the U, and whose real carriers often hop as small polarons."}}, "run_times": {"this_property": ["r²SCAN+U single point with band energies, 4 runs (14 atoms, 150 k-points, spin-polarised): from 22 s to 44 s (both of those: bands at 320 k-points) on 16 vCPUs, summing to 2.2 min.", "BoltzTraP2, band interpolation and Boltzmann transport (14 atoms, 6 bands, 139 irreducible k-points): 4 s on 4 vCPUs (AMD EPYC).", "Together these used 35 vCPU-minutes."]}}